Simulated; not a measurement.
{"formula": "Nb3AsSe3", "space_group": "P6_3/m", "property": "orbital make-up of the electronic states", "method": {"name": "r²SCAN, with Löwdin's projections of the states", "program": "our DFT code", "known_error": "In our tests on 61 crystals, our DFT code and VASP agreed within 0.05 eV on a centre and 1 point on a share nine times in ten, but another choice of orbitals often changes a share by 10 to 60% of itself, and typically moves a centre by 0.1 eV, or by 0.3 for an early metal's d and 0.7 for a metal's p."}, "notes": ["Our DFT code projects the states on free atoms' orbitals, made orthogonal by Löwdin's method, and our own script averages over energy, so counts and shares are approximate.", "A shell's centre is the mean energy of the middle 80% of its filled states, over all its element's atoms, and its marks are the means around their 10% and 90% points. Its count includes its share of the bonds, so a formally empty shell has one too.", "Energies are from the Fermi level, and states are counted down to −17 eV. A shell may have gaps between its marks, so its centre is a mean and needn't be a level. Weight in a distant band can pull a mark far out, and the centre too.", "Densities of states are of both spins, and are converged to about 5%, except beside narrow peaks and in dips. Those at the Fermi level are averaged over about 0.1 eV, so beside a steep edge they take in its tail.", "The rest of the states lies in shells that aren't named, such as most elements' outer s, or in no orbital, as between the atoms. Most metals' empty p shells aren't projected on, so their neighbours' counts and shares take in part of that weight.", "These states are calculated without spin–orbit coupling, which would split Se 4p."], "values": {"filled_shells": {"Nb 4d": {"electrons_per_atom": 4.3, "centre_eV": -2.76, "lower_mark_eV": null, "upper_mark_eV": -0.4}, "As 4s": {"electrons_per_atom": 1.5, "centre_eV": -11.72, "lower_mark_eV": -12.0, "upper_mark_eV": -9.4}, "As 4p": {"electrons_per_atom": 3.6, "centre_eV": -3.75, "lower_mark_eV": -5.9, "upper_mark_eV": -1.6}, "Se 4p": {"electrons_per_atom": 4.3, "centre_eV": -3.81, "lower_mark_eV": -5.5, "upper_mark_eV": -1.9}}, "states_at_the_fermi_level_per_eV_per_atom": 0.53, "mean_states_per_eV_per_atom_in_ranges_from_the_fermi_level": {"−1.5 to 0 eV": 0.58, "−0.3 to 0 eV": 0.54, "0 to 0.3 eV": 0.35, "0 to 1.5 eV": 0.46}, "shares_at_the_fermi_level_percent": {"Nb 4d": 78, "Se 4p": 14, "As 4p": 5, "the rest": 3}, "states_at_the_fermi_level_per_eV_per_atom_of_its_element": {"Nb 4d": 0.96, "As 4s": 0.004, "As 4p": 0.17, "Se 4p": 0.18}}, "structure": {"cell": {"a": 9.965, "c": 3.543}, "sites": [["Nb", "6h", 0.4924, 0.1179, 0.25], ["As", "2c", "1/3", "2/3", 0.25], ["Se", "6h", 0.3391, 0.2855, 0.25]], "relaxed_in": "r²SCAN", "starting_structure": "a calculated one, made by putting other elements into a structure from the Materials Project or the Crystallography Open Database and relaxing it with the learned potential PET-OMat"}, "ground_state": {"method": "r²SCAN", "program": "our DFT code", "energy_above_hull_meV_per_atom": 3, "magnetic_order": "none"}, "notes_on_the_results": {"notes": ["Part of Nb 4d lies far down, among the s bands, which pull its lower mark down to −7.6 eV, so that isn't given as a value.", "Within 1.5 eV of the Fermi level the density of states, per eV and atom and averaged over about 0.1 eV, is highest (1.19) at +1.30 eV. It stays above half of that from +1.12 to +1.48 eV. Within 1.5 eV of the Fermi level it is lowest (0.20) at +0.90 eV."]}, "run_times": {"this_property": ["Our DFT code, r²SCAN single point with density of states (14 atoms, 160 k-points, 1,216-point k-mesh for the density of states): 35 s on 16 vCPUs (AMD EPYC)."]}}